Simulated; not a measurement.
{"formula": "Ni2HfSn", "space_group": "Fm-3m", "property": "relaxed structure and ground state", "method": {"name": "r²SCAN", "program": "dft", "spin_orbit_shift_from": {"band gap": "r²SCAN+SOC", "formation energy": "r²SCAN+SOC"}, "in_general": "The crystal is relaxed with density functional theory in a plane-wave PAW code, using r²SCAN, a meta-GGA functional, with spin. DFT starts from a learned potential's guess (PET-MAD or PET-OMat) where that lies near the starting structure, and from the starting structure too where the guess goes far. A few collinear magnetic orders are tried wherever a moment survives, and the relaxation keeps the starting symmetry unless such an order lowers it. All this is at 0 K, for perfectly ordered crystals, without zero-point energy, spin–orbit coupling, a Hubbard U or long-range dispersion forces.", "caveats": ["Grey tin, the reference for Sn, really lies about 0.02 eV per atom below white tin, the metal (Mehl et al., arXiv:2010.07168), and r²SCAN makes that 0.13. So a metal's formation energy can be about 0.1 eV too high for each Sn atom, as our fit to measured intermetallics also finds, with a wide scatter. That changes its energy above competing phases only as far as elemental Sn is one of those competing phases.", "In tests, the formation energies of hafnium's oxides and nitrides differed by up to 0.07 eV per atom between programs that used the same functional."]}, "notes": ["Grey tin, the reference for Sn, really lies about 0.02 eV per atom below white tin, the metal (Mehl et al., arXiv:2010.07168), and r²SCAN makes that 0.13. So a metal's formation energy can be about 0.1 eV too high for each Sn atom, as our fit to measured intermetallics also finds, with a wide scatter. That changes its energy above competing phases only as far as elemental Sn is one of those competing phases."], "structure": {"cell": {"a": 6.227}, "sites": [["Ni", "8c", 0.25, 0.25, 0.25], ["Hf", "4a", 0, 0, 0], ["Sn", "4b", 0.5, 0.5, 0.5]], "relaxed_in": "r²SCAN", "starting_structure": "a measured one from the Crystallography Open Database", "before_relaxation": {"space_group": "Fm-3m", "cell": {"a": 6.24}, "sites": [["Ni", "8c", 0.25, 0.25, 0.25], ["Hf", "4a", 0, 0, 0], ["Sn", "4b", 0.5, 0.5, 0.5]]}}, "values": {"volume_Å3_per_atom": 15.09, "density_g_per_cm3": 11.4, "formation_energy_eV_per_atom": -0.475, "cohesive_energy_eV_per_atom": 5.21, "band_gap_eV": 0.0, "formation_energy_with_spin_orbit_eV_per_atom": -0.474, "band_gap_with_spin_orbit_eV": 0.0, "magnetic_order": "none"}, "measured": ["Measured at an unlisted temperature: a = 6.240 Å (Journal of Magnetism and Magnetic Materials 30, 374, 1983; COD 1523151). The relaxed volume is 0.6% smaller."], "notes_on_the_results": {"notes": ["Relaxed Ni₂HfSn: space group Fm-3m, 4 atoms in the primitive cell, 15.09 Å³ per atom, 11.40 g/cm³", "Neighbours: Ni has 4 Sn at 2.70 Å, 4 Hf at 2.70 Å and 6 Ni at 3.11 Å. Hf has 8 Ni at 2.70 Å and 6 Sn at 3.11 Å. Sn has 8 Ni at 2.70 Å and 6 Hf at 3.11 Å.", "Formation energy: −0.475 eV per atom, from ferromagnetic fcc Ni (space group Fm-3m), hcp Hf (space group P6_3/mmc) and grey Sn (space group Fd-3m).", "Magnetism: no moments. No lower state came from starting with parallel spins.", "Band gap (r²SCAN): none, so it is a metal. The density of states at the Fermi level, averaged over about 0.1 eV, is 0.47 per eV per atom.", "In r²SCAN it is a metal with spin–orbit coupling and without it. The coupling raises the density of states at the Fermi level by 0.01 per eV per atom, to 0.48.", "In r²SCAN the coupling raises the formation energy by 0.001 eV per atom, to −0.474."]}, "run_times": {"this_calculation": ["r²SCAN single point, 4 runs (4 atoms): from 3 s (5×5×5 k-mesh, spin-polarised) to 7 s (8×8×8 k-mesh, spin-polarised, light settings) on 4 vCPUs (Intel Xeon), summing to 20 s.", "r²SCAN relaxation, 2 runs (4 atoms, 4 steps): 5 s (9×9×9 k-mesh) and 13 s (15×15×15 k-mesh) on 4 vCPUs (Intel Xeon).", "r²SCAN single point with band energies (4 atoms, 9×9×9 k-mesh, bands at 132 k-points): 6 s on 4 vCPUs (Intel Xeon).", "r²SCAN single point with density of states (4 atoms, 13×13×13 k-mesh): 7 s on 4 vCPUs (Intel Xeon).", "r²SCAN+SOC single point with density of states (4 atoms, 13×13×13 k-mesh): 14 s on 16 vCPUs (Intel Xeon).", "Together these used 7.1 vCPU-minutes."]}}